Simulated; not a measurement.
{"film": "amorphous Ga₂O₃", "defect": "one added H", "series": "Added H atoms in amorphous Ga₂O₃, from site to site", "method": "Plane-wave PAW DFT in our DFT code, at the one k-point (¼, ¼, ¼) and at the film's own fixed lattice. r²SCAN found the structures, with the middle of a smooth cutoff at 330 eV in the searches and then at 540 eV. HSE06, DD-PBE0 and HISS are single points at those structures, at 510 eV. DD-PBE0 has 1/ε∞ = 0.307 of exact exchange, by the film's calculated ε∞, and HISS is a double range-separated hybrid. An even number of electrons was relaxed without spin, and then tested for a lower magnetic state in r²SCAN, but in the hybrids only at saddles with a narrow gap. \"HSE06, relaxed\" is no single point, but has each structure converged again in HSE06. At each charge DFT relaxed starting structures about the site, and for a full shell that stayed there a learned potential proposed more. The lowest form at the site was taken, which needn't be the lowest in the cell. Where hops were searched, it then settled, step by step, into any lower minimum that it reaches with its electrons kept, either over less than 0.2 eV or, if that minimum is no hop away, by a way no higher than its lowest hop. Values are for the settled form unless they say otherwise. H was searched throughout one sphere, of radius 3.5 Å about an O, so its forms lie at different places. At +1 it's a hydroxyl. At −1 it was searched as H⁻ on metal, and separately as a hydroxyl beside two electrons that metals trap within 4.2 Å of the H, and a level takes the lower of those in each method unless it says otherwise. That second search mostly began by drawing two metals together as the O between them made way. It had no learned potential, hops or settling, so how fast its form arises is unknown, and charge 0 wasn't started from it. A formation energy has the Fermi level at the conduction edge, counts O from ½O₂ and H from ½H₂ at rest, and has Kumagai and Oba's correction for a charge's images. A level (q/q′) is the Fermi level at which those charges tie. Levels are counted from the same method's conduction edge in the perfect cell, with its atoms at rest, so a negative one is in the gap and a positive one in the band. That edge is at Γ, from a 2×2×2 mesh. Electrons that spread over more than a quarter of the atoms are the band's, and give no value. Atoms' shares and charges, lengths and harmonic wavenumbers are r²SCAN's. A free energy adds the ideal gas and three modes for each atom that comes or goes, and no other change in the film's vibrations or edges. To see whether the glass itself had relaxed, each full shell's form was undone, with any missing O put back in the best of up to 25 holes. A form one hop away wasn't, and may include such a gain. It's the end of one of the lowest few hops, and others may end lower. In, Ga and Zn count as bonded to O within 2.65, 2.35 and 2.5 Å, and to H within 2.45, 2.2 and 2.25. A bond to O is broken or made if it passes that by 0.15 Å on both sides. Coordinates are in Å from the O, the vacant site, the H or the middle of two H.", "film's_making": "The film is modelled by 8 cubic, periodic and stoichiometric cells of 180 atoms, with no surface and no hydrogen of their own. A learned potential cooled each from a melt, at 10 K/ps from 1,900 to 700 K, at no pressure. r²SCAN relaxed the cells to zero pressure, though a cube keeps a shear stress of about 1 GPa, and aged them: it put a vacancy (neutral, and +2) or a proton at each O, or a hydride beside each metal atom, relaxed, undid that and relaxed again, and kept any form that was over 0.04 eV lower with no O–O or metal–metal bond. A wider search can still find lower ones. A sputtered or ALD film isn't made so, and its structure may differ.", "known_errors": "At 34 sites r²SCAN's search was repeated with twice the effort and another seed. Of their 60 forms, 49 kept their energy within 0.05 eV. Seven came out lower, by up to 0.4 eV (about 30% of r²SCAN's gap), and four higher, by up to 0.75. Forms in five compositions were relaxed again in cells eight times as large, in r²SCAN at the lower cutoff and with no new search. Some bare vacancies then gave their electrons to the band, and fell by 0.4 to 1.5 eV (30% of r²SCAN's gap or more), so the small cell can hold forms that a film wouldn't. They were all three neutral ones whose filled level lay within 0.3 eV of the conduction edge, three of 13 from there to 0.7, and seven of nine at +1 within 0.6, but none of 13 deeper forms. With electrons kept at the defect, 39 levels moved by 0.05 eV (root mean square; 4% of that gap), and 81 formation energies by 0.06, but 20 others, in which more than five atoms move over 0.5 Å, by 0.18 (15%). At the same structures, 16 r²SCAN levels differed in VASP by 0.04 eV, and 40 formation energies by 0.07 (root mean squares; 3 and 5% of the gap). From each method's conduction edge, 29 levels lay on average 0.57 eV higher in r²SCAN than in the RPA with G₀W₀'s edge, and 0.40 higher in HSE06 (19 and 14% of G₀W₀'s gap). DD-PBE0's and HISS's differed from the RPA's by 2 and 5% of it (root mean squares), though their gaps are 17% wider. Those tests were made before the hydroxyl was searched at −1. With about twice the starts its energy stayed within 0.05 eV at 17 of 24 sites, fell at six, by up to 0.3 eV (about 25% of r²SCAN's gap), and rose at one, by 0.4. A site then also starts from the whole cell's other minima, which lowered about one in eight, by a median of 0.3 eV and up to 1.2. Others may be missed by as much. In cells eight times as large, 20 forms with two electrons trapped beside one H were relaxed again too. Five of the nine whose filled level lay over r²SCAN's conduction edge or within 0.3 eV of it gave them to the band, but none of 11 deeper ones. With their electrons kept, their levels moved by 0.05 eV (root mean square; 3% of r²SCAN's gap). With the hydroxyl, 13 r²SCAN levels differed in VASP by 0.02 eV (2% of the gap), and 11 lay on average 0.57 eV over the RPA's, HSE06's 0.36 over, DD-PBE0's 0.04 under and HISS's 0.06 over (19, 12, 1 and 2% of G₀W₀'s gap). The correction for images puts its whole charge at the H, which by a model of two point charges lowers its level by about 0.02 eV.", "lab_check": "We found no measured thermodynamic level or formation energy of this defect in an amorphous film, so those and their trends with composition are unchecked. r²SCAN and HSE06 make H a shallow donor in crystalline ZnO, In₂O₃ and β-Ga₂O₃, as H or muonium is observed to be, while DD-PBE0 and HISS put its (+1/−1) level 0.3 eV under β-Ga₂O₃'s conduction edge. In dense amorphous InGaZnO₄ each method makes the lowest H⁺ stabler than the lowest H⁻ up to the conduction edge, in all eight cells, and in HSE06 no neutral atom was stable at any of 58 sites, as measured carriers and muons imply. A hydroxyl beside two trapped electrons, which was searched after that check, is stabler than the cell's lowest H⁺ at the edge in one of them in DD-PBE0 and HISS, and in none in r²SCAN or HSE06. With no bar set, H⁻'s filled level there (at the 50 or so sites where it stood out from the valence band) was on average 27% shallower in HSE06 than a measured state that grows with H but may be OH's, and 3 to 6% deeper in HISS and DD-PBE0. Five of hydrogen's harmonic wavenumbers in crystalline ZnO and In₂O₃ were 5.3% from measured ones in r²SCAN (root mean square, with the stretches' anharmonicity taken out), which just misses our bar of 5%. HSE06's gap of amorphous InGaZnO₄ is 21% under measured ones, and DD-PBE0's and HISS's are 8 to 9% over.", "cell": {"atoms": "Ga72 O108", "side_Å": 12.74, "film's_density_g/cm³": 5.26}, "site": "cell 3, site 144, an O that was chosen at random, apart from its cell's others", "cell's_gap_eV": {"r²SCAN": 2.41, "HSE06": 3.58, "DD-PBE0": 4.88, "HISS": 4.64, "HSE06, relaxed": 3.61}, "calculated_static_permittivity_in_the_correction": 11.1, "charges": [{"charge": "+1", "starting_structures": "61, of which 14 went to another place or bonding", "hydrogen_is": "a hydroxyl", "hydrogen": [{"nearest_O_Å": 1.002, "next_O_Å": 1.64, "between_those_O_Å": 2.62, "nearest_O's_metals": "Ga at 1.87 Å (4 O), Ga at 1.95 Å (5 O)", "Bader_charge_e": 0.63}], "from_the_chosen_site_Å": 4.3, "film's_change": {"furthest_move": "O by 0.89 Å", "move_over_0.5_Å": "1 O", "bonds_broken": "2 Ga–O"}, "atoms_within_3.5_Å_xyz": "H 0.00 0.00 0.00; O 0.41 -0.73 -0.55; O -0.55 0.95 1.21; Ga 1.26 -2.01 0.50; Ga -0.51 -0.46 2.34; O -1.45 -1.69 1.35; O 1.27 -1.01 2.08; Ga -2.42 -1.10 -0.06; Ga 0.08 2.56 0.79; Ga -0.12 -1.53 -2.25; O -1.86 -1.85 -1.62; O -1.09 3.01 -0.53; O 1.80 2.71 0.10; O -3.21 0.55 -0.29; O -0.55 0.00 -3.30; O 1.79 -1.41 -2.51; O 3.45 0.45 -0.38", "H's_wavenumbers_cm⁻¹": [2942, 1182, 951], "formation_energy_eV": {"r²SCAN": -0.04, "HSE06": 0.16, "DD-PBE0": 0.66, "HISS": 0.44, "HSE06, relaxed": 0.19}, "of_which_the_images'_correction_in_r²SCAN_eV": 0.13, "to_add_for_a_free_energy_eV": {"for its H, against 0.05 bar of H₂": {"100 °C": 0.43, "250 °C": 0.56}}}, {"charge": "0", "searched_without": "any start from the hydroxyl beside trapped electrons, which with one electron may be a form too, and the lowest", "starting_structures": "3, of which 2 gave electrons to the conduction band", "hydrogen_is": "H on metal", "hydrogen": [{"nearest_O_Å": 1.939, "its_metals": "Ga at 1.79 Å (4 O)", "Bader_charge_e": -0.13}], "from_the_chosen_site_Å": 2.11, "film's_change": {"furthest_move": "O by 0.82 Å", "move_over_0.5_Å": "1 O"}, "formation_energy_eV": {"r²SCAN": 2.44, "HSE06": 2.59, "DD-PBE0": 2.59, "HISS": 2.63, "HSE06, relaxed": 2.58}}, {"charge": "−1", "searched_as": "H⁻ on metal", "starting_structures": "45, of which 10 went to another place or bonding and 3 gave electrons to the conduction band", "hydrogen_is": "H on metal", "hydrogen": [{"nearest_O_Å": 2.272, "its_metals": "Ga at 1.57 Å (4 O)", "Bader_charge_e": -0.43}], "from_the_chosen_site_Å": 2.05, "film's_change": {"furthest_move": "O by 1.23 Å", "move_over_0.5_Å": "2 O and 2 Ga", "bonds_broken": "3 Ga–O", "bonds_made": "3 Ga–O"}, "atoms_within_3.5_Å_xyz": "H 0.00 0.00 0.00; Ga -0.60 0.65 -1.30; O 2.23 0.27 0.32; Ga 1.18 0.93 1.71; O -0.63 0.67 2.23; O -2.09 -0.56 -1.23; Ga -1.54 -2.03 -0.26; O -1.17 2.29 -0.52; O 0.27 -2.60 -0.40; O 1.10 0.97 -2.26; Ga -1.72 1.78 1.19; Ga 2.67 0.21 -1.54; O -2.24 -1.83 1.47; O 0.95 2.87 1.19", "H's_wavenumbers_cm⁻¹": [1886, 862, 704], "highest_filled_Kohn–Sham_level_with_over_8%_on_H,_where_near_or_over_the_valence_edge_eV": {"r²SCAN": -1.95, "HSE06": -2.92, "DD-PBE0": -4.15, "HISS": -3.8, "HSE06, relaxed": -2.93}, "formation_energy_eV": {"r²SCAN": 0.91, "HSE06": 0.71, "DD-PBE0": 0.18, "HISS": 0.34, "HSE06, relaxed": 0.67}, "of_which_the_images'_correction_in_r²SCAN_eV": 0.08, "to_add_for_a_free_energy_eV": {"for its H, against 0.05 bar of H₂": {"100 °C": 0.33}}}, {"charge": "−1", "searched_as": "a hydroxyl beside two trapped electrons", "starting_structures": "86, of which 20 went to another place or bonding, 4 gave electrons to the conduction band and 2 trapped their charge elsewhere in the film", "hydrogen_is": "a hydroxyl", "hydrogen": [{"nearest_O_Å": 0.98, "next_O_Å": 1.76, "between_those_O_Å": 2.69, "nearest_O's_metals": "Ga at 1.89 Å (5 O), Ga at 1.96 Å (5 O)", "Bader_charge_e": 0.61}], "trapped_electrons": {"of_the_highest_filled_level": "Ga with 3 O has 23% (and gains 0.63 e), Ga with 4 O has 19% (and gains 0.54 e)", "closest_of_those_metals": "Ga–Ga at 2.43 Å, against 2.98 in the perfect film"}, "from_the_chosen_site_Å": 1.85, "film's_change": {"furthest_move": "O by 2.33 Å", "move_over_0.5_Å": "4 O and 1 Ga", "bonds_broken": "3 Ga–O", "bonds_made": "4 Ga–O"}, "atoms_within_3.5_Å_xyz": "H 0.00 0.00 0.00; O -0.94 -0.04 -0.27; O 1.59 0.70 0.26; Ga -1.14 1.15 -1.73; O 0.32 -2.25 -0.75; Ga -1.47 -1.91 -0.10; Ga 0.91 1.56 1.78; O -0.87 1.23 2.20; Ga 2.24 0.77 -1.56; O 0.62 1.47 -2.40; O -1.04 2.73 -0.48; O 0.05 -2.12 2.23; Ga -1.94 2.29 1.10; Ga 3.02 -0.40 1.10; Ga 0.96 -2.98 0.80; O -2.55 -1.44 1.40; O 1.90 -0.01 2.79; O -2.36 -0.07 -2.48", "H's_wavenumbers_cm⁻¹": [3410, 1162, 824], "trapped_electrons'_Kohn–Sham_level_eV": {"r²SCAN": -1.12, "HSE06": -1.87, "DD-PBE0": -3.02, "HISS": -2.57, "HSE06, relaxed": -1.9}, "formation_energy_eV": {"r²SCAN": 0.61, "HSE06": 0.35, "DD-PBE0": -0.18, "HISS": 0.02, "HSE06, relaxed": 0.33}, "of_which_the_images'_correction_in_r²SCAN_eV": 0.1, "relaxed_at_+1,_in_r²SCAN_at_the_lower_cutoff": {"over_the_form_given_at_+1_eV": 0.73, "film's_furthest_atom_from_its_first_place_Å": 2.44}}], "level_(+1/−1)_from_the_conduction_edge_eV": {"r²SCAN": 0.32, "HSE06": 0.09, "DD-PBE0": -0.42, "HISS": -0.21, "HSE06, relaxed": 0.07}, "that_level_with_each_form_at_−1_eV": {"searched as H⁻ on metal": {"r²SCAN": 0.47, "HSE06": 0.27, "DD-PBE0": -0.24, "HISS": -0.05, "HSE06, relaxed": 0.24}, "searched as a hydroxyl beside two trapped electrons": {"r²SCAN": 0.32, "HSE06": 0.09, "DD-PBE0": -0.42, "HISS": -0.21, "HSE06, relaxed": 0.07}}, "stable_charge_at_the_conduction_edge,_before_any_hop": {"r²SCAN": "+1", "HSE06": "+1", "DD-PBE0": "−1", "HISS": "−1", "HSE06, relaxed": "+1"}, "those_methods_agree_on_it": false, "notes": ["At charge +1, it settled outside the places or the bonding that were searched, and the values are for where it went.", "In the first form at −1, the film doesn't go back once the defect is undone, but in r²SCAN stays 0.26 eV over where it began.", "In the second form at −1, the film doesn't go back once the defect is undone, but in r²SCAN stays 0.13 eV over where it began."], "note_on_the_runs": "A run of rough relaxations has up to four, with the time of all and the steps of the longest.", "run_times": ["rough r²SCAN relaxations of a search, in our DFT code, 36 runs (180 to 181 atoms): 42 to 629 s each on 8 vCPUs (AMD EPYC, Intel Xeon).", "relaxations with a learned potential, and not DFT, 2 runs (181 atoms): 7 s each on one shared H100.", "r²SCAN relaxation and single point, in our DFT code, 7 runs (180 to 181 atoms): 155 to 445 s each on 8 vCPUs (AMD EPYC, Intel Xeon).", "single points in HSE06, DD-PBE0, HISS, with the search for lower states, in our DFT code, 4 runs (180 to 181 atoms): 35 to 92 s each on one H200.", "HSE06 relaxation and single point, in our DFT code, 4 runs (180 to 181 atoms): 19 to 42 s each on one H200.", "r²SCAN force constants by finite differences, in our DFT code, 3 runs (181 atoms): 163 to 453 s each on 8 vCPUs (AMD EPYC, Intel Xeon).", "the molecule H₂ in each method, in our DFT code (2 atoms): 47 s on one H200.", "rough r²SCAN relaxations of a search, in our DFT code, 24 runs (180 to 181 atoms): 187 to 4,448 s each on 4 vCPUs (AMD EPYC, Intel Xeon).", "single points in HSE06, DD-PBE0, HISS, with the search for lower states, in our DFT code (181 atoms): 870 s on 16 vCPUs (AMD EPYC).", "HSE06 relaxation and single point, in our DFT code (181 atoms): 1,492 s on 16 vCPUs (Intel Xeon).", "single points in r²SCAN, HSE06, DD-PBE0, HISS, with the search for lower states, in our DFT code (180 atoms): 117 s on one H200.", "single points in HSE06, with the search for lower states, in our DFT code (180 atoms): 40 s on one H200."]}